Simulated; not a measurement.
{"formula": "Ge3AsP2", "space_group": "C2/m", "property": "band gap under pressure", "method": {"name": "r²SCAN+rVV10, from cells of slightly less and more volume with the shape and atoms relaxed, at 0 K", "program": "dft", "known_error": "In our tests of r²SCAN on nine mostly stiff crystals without moments, the gap's dE/d ln V was on average 1.0 eV from the measured one and its dE/dP 7 meV per GPa, though a soft crystal's error per GPa can be many times that."}, "notes": ["Its molecules, chains or layers are only weakly bound to one another, so the modulus, and any slope per GPa, is rough."], "caution": "Some of these results are doubtful; see the notes after them.", "values": {"gap_slope_with_pressure_meV_per_GPa": null, "gap_slope_with_log_volume_eV": null, "least_direct_gap_slope_with_log_volume_eV": null, "hydrostatic_bulk_modulus_GPa": 21.2}, "structure": {"cell": {"a": 15.792, "b": 3.677, "c": 9.457, "beta": 103.54}, "sites": [["Ge", "4i", 0.0686, 0, 0.0932], ["Ge", "4i", 0.2584, 0, 0.7122], ["Ge", "4i", 0.3699, 0, 0.5701], ["As", "4i", 0.032, 0, 0.3353], ["P", "4i", 0.3371, 0, 0.3158], ["P", "4i", 0.346, 0, 0.9484]], "relaxed_in": "r²SCAN+rVV10", "starting_structure": "a calculated one, made by putting other elements into a structure from the Materials Project or the Crystallography Open Database and relaxing it with the learned potential PET-OMat"}, "ground_state": {"method": "r²SCAN+rVV10", "program": "dft", "energy_above_hull_meV_per_atom": 1, "band_gap_eV": 0.73, "magnetic_order": "none"}, "notes_on_the_results": {"notes": ["With 2% less and more volume (steps of 0.02 in ln V), and the shape and atoms relaxed, the pressure changes by +0.47 and −0.38 GPa, which is a bulk modulus of 21.2 GPa. Each 1% of volume changes a by 0.71%, b by 0.02% and c by 0.47%, and the angles too.", "The r²SCAN+rVV10 gap changes by −75 meV when squeezed and by +89 meV when stretched. Those make no single slope. The squeezed side alone gives a dE/d ln V of 3.77 eV and the stretched side 4.43, and neither counts as a result.", "The least direct gap changes by −67 meV when squeezed and by +82 meV when stretched. Those make no single slope. The squeezed side alone gives a dE/d ln V of 3.37 eV and the stretched side 4.08, and neither counts as a result.", "The remaining notes are on the crystal's structure and ground state.", "At its size, the gap in r²SCAN+rVV10 is typically 20 to 40% too narrow, by our tests, and can be under half the real one."]}, "run_times": {"this_property": ["r²SCAN+rVV10 relaxation in a fixed cell, 7 runs (12 atoms, 150 k-points): from 7 s (1 step) to 27 s (5 steps) on 16 vCPUs (AMD EPYC), summing to 2.2 min.", "r²SCAN+rVV10 single point with band energies, 3 runs (12 atoms, bands at 62 k-points): from 9 s (108 k-points) to 10 s (96 k-points) on 16 vCPUs (AMD EPYC), summing to 29 s.", "Together these used 42 vCPU-minutes."]}}